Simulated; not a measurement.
{"material": "I4/mmm MoSi₂(001) on Fm-3m VN(100)", "family": "joints between two conductors", "design": {"substrate": "VN", "film": "MoSi2", "fit": 1}, "method": "One abrupt interface between two stoichiometric slabs in vacuum, at 0 K, with the film strained to the substrate. Indices are on the axes of each space group's standard setting. Each crystal was relaxed beforehand in r²SCAN+rVV10 in VASP. The learned potential PET-MAD ranked its faces and endings, and with D3 chose the arrangement, and but for magnetic metals and some other magnets set the film's thinning and inner displacements and each slab's far face, which DFT holds as they are. r²SCAN+rVV10 in our DFT code (PAW, 480 eV, dipole correction) relaxed up to 6 Å on each side of the interface, and the same atoms of each slab alone, for up to three pairs of endings. The values are those of the pair with the highest work of separation less the cost of its two cuts, which is the potential's less what the bare slabs gain in DFT.", "check_against_measurements": {"summary": "The works were compared with published values for 30 pairs. The 6 pairs of solid elements, whose values rest on estimated surface energies, were 0.27 J/m² off (root mean square), but the 24 of a metal on a carbide, nitride or boride, mostly measured as liquid drops and then raised by 28% (the median by which the solid metals' calculated surface energies exceed their liquids' measured surface tensions), were 1.3 J/m² too high on average, and their differences hardly beat predicting none (1.15 against 1.26 J/m²). The work functions of 41 faces, nearly all of elements, were 0.31 eV off, and 0.11 eV too low on average. Works between other compounds, and the distance, are unchecked. About a fifth of the library was added after this comparison: most of its magnets, ordered alloys and semimetals, every crystal of over 24 atoms, and those with Pr, Nd or a noble gas.", "properties": {"work of separation": {"bar": "missed, with an error in a change of 1.18 J/m², against a bar of 0.45 and 1.44 for predicting no change", "least_change_taken_as_resolved": "1.45 J/m²"}, "contact potential": {"bar": "missed, with an error in a change of 0.41 eV, against a bar of 0.30 and 0.82 for predicting no change", "least_change_taken_as_resolved": "0.45 eV"}}}, "warnings": ["VN is taken to have no magnetic order, and so has no spin here, whether or not r²SCAN would give it a moment.", "Nothing tests how far the two crystals would react in time, or whether this interface could be grown. Other faces, endings or oxygen contents can give very different values."], "substrate": {"formula": "VN", "space_group": "Fm-3m", "lattice_lengths_A": [4.099, 4.099, 4.099], "face": "(100)", "cells_in_the_ending": 1, "outer_planes_before_relaxing": "VN, VN at 2.0 Å", "on_the_relaxed_bare_face": "each element's outermost atom lies at a depth of 0.0 Å for N and 0.3 Å for V", "bare_work_function_eV": 3.75}, "film": {"formula": "MoSi2", "space_group": "I4/mmm", "lattice_lengths_A": [3.198, 3.198, 7.817], "face": "(001)", "cells_in_the_ending": 1, "outer_planes_before_relaxing": "Si, Mo at 1.3 Å, Si at 2.6 Å", "on_the_relaxed_bare_face": "each element's outermost atom lies at a depth of 0.0 Å for Si and 1.2 Å for Mo", "note": "The lattice lengths are the unstrained crystal's, and the bare levels the strained film's.", "bare_work_function_eV": 4.6}, "fit": "4 cells of MoSi₂(001) on 5 of VN(100), with [010] along [01-3], in 42.0 Å² and 96 atoms; the film is strained by +1.3% and +1.3% in the plane and −0.1% along its normal", "values": {"work_of_separation_J_per_m2": 1.71, "shortest_distance_across_A": 1.8, "contact_potential_eV": 0.86}, "standard_errors": {}, "definitions": {"work_of_separation_J_per_m2": "The energy to part the interface into two relaxed slabs, with the film still strained.", "shortest_distance_across_A": "The shortest distance between an atom of the substrate and one of the film.", "contact_potential_eV": "The film's work function less the substrate's, on the bare faces that join."}, "search": ["the learned potential PET-MAD, with D3's dispersion, relaxed 32 placings, and has a work of separation of 1.85 J/m² for this one", "VN ends, before relaxing and in one cell of its face, in VN, VN at 2.0 Å", "MoSi₂ ends, before relaxing and in one cell of its face, in Si, Mo at 1.3 Å, Si at 2.6 Å"], "other_endings": [], "bonding": "shortest distance across 1.80 Å (Si–N, the film's atom first); contacts within 1.17 times their covalent radii and 0.7 Å of both atoms' shortest: Si–N 2.4 per nm² at 1.80 Å, Si–V 11.9 per nm² at 2.48–2.69 Å", "structure": {"cell_A": [[2.899, 5.797, 0.0], [-5.797, 2.899, 0.0], [0.0, 0.0, 35.84]], "symbols": "V N V N V N V N V N V N V N V N V N V N V N V N V N V N V N V N V N V N V N V N V N V N V N V N V N V N V N V N V N V N Si Mo Si Si Mo Si Si Mo Si Si Mo Si Si Mo Si Si Mo Si Si Mo Si Si Mo Si Si Mo Si Si Mo Si Si Mo Si Si Mo Si", "substrate_atoms": 60, "positions_from_the_learned_potential_A": [[-1.45, 4.35, 6.81], [-2.89, 5.8, 6.56], [-2.9, 2.9, 8.61], [-1.45, 4.35, 8.72], [-1.45, 4.35, 10.76], [-2.9, 2.9, 10.76], [-2.62, 2.85, 12.69], [-1.23, 4.34, 12.8], [-1.42, 4.33, 14.88], [-2.68, 2.84, 14.84], [-2.67, 3.04, 16.86], [-1.16, 4.35, 16.8], [-1.45, 7.25, 6.81], [-5.79, 2.9, 6.56], [-2.9, 5.79, 8.61], [-1.45, 7.24, 8.72], [-1.45, 7.25, 10.76], [-2.9, 5.8, 10.76], [-2.59, 5.84, 12.7], [-1.21, 7.25, 12.86], [-1.24, 7.3, 15.07], [-2.7, 5.84, 14.83], [-2.74, 5.64, 16.85], [-1.23, 7.23, 17.18], [-4.35, 4.35, 6.81], [0.0, 2.9, 6.56], [-2.9, 8.69, 8.61], [-4.34, 4.35, 8.72], [-4.35, 4.35, 10.76], [0.0, 0.0, 10.76], [-5.48, 2.88, 12.68], [-4.1, 4.34, 12.8], [-4.06, 4.36, 14.92], [-5.56, 2.89, 14.83], [-5.73, 2.92, 16.86], [-4.21, 4.3, 16.89], [1.45, 4.35, 6.81], [0.0, 5.8, 6.56], [0.0, 2.9, 8.61], [1.45, 4.35, 8.72], [1.45, 4.35, 10.76], [-0.0, 2.9, 10.76], [0.27, 2.87, 12.72], [1.67, 4.35, 12.79], [1.61, 4.44, 14.89], [0.2, 2.89, 14.74], [0.27, 2.88, 16.69], [1.7, 4.26, 16.85], [-1.45, 1.45, 6.81], [-2.89, 2.9, 6.56], [0.0, 5.79, 8.61], [-1.45, 1.45, 8.72], [-1.45, 1.45, 10.76], [-0.0, 5.8, 10.76], [0.24, 5.81, 12.73], [-1.21, 1.42, 12.8], [-1.24, 1.28, 14.91], [0.14, 5.79, 14.84], [0.37, 5.72, 16.85], [-1.26, 1.52, 16.82], [-1.21, 7.28, 29.28], [-3.39, 6.56, 28.06], [-1.21, 7.28, 26.8], [-1.94, 2.21, 25.5], [-1.22, 7.28, 24.24], [-3.38, 6.56, 22.95], [-1.22, 7.28, 21.64], [-3.36, 6.53, 20.41], [-1.2, 7.25, 19.01], [-2.66, 4.38, 29.28], [-4.84, 3.66, 28.06], [-2.66, 4.38, 26.8], [-0.49, 5.11, 25.5], [-2.67, 4.38, 24.24], [-4.84, 3.65, 22.95], [-2.67, 4.38, 21.67], [-4.86, 3.63, 20.41], [-2.64, 4.39, 19.2], [1.69, 5.83, 29.28], [-0.49, 5.11, 28.06], [1.69, 5.83, 26.8], [-4.84, 3.66, 25.5], [1.68, 5.83, 24.24], [-0.49, 5.11, 22.95], [1.69, 5.83, 21.67], [-0.46, 5.13, 20.4], [1.67, 5.85, 19.2], [0.24, 2.93, 29.28], [-1.94, 2.21, 28.06], [0.24, 2.93, 26.8], [-3.39, 6.56, 25.5], [0.23, 2.93, 24.24], [-1.95, 2.21, 22.95], [0.24, 2.93, 21.65], [-1.97, 2.23, 20.41], [0.21, 2.94, 19.17]], "relaxed_positions_A": [[-1.45, 4.35, 6.81], [-2.89, 5.8, 6.56], [-2.9, 2.9, 8.61], [-1.45, 4.35, 8.72], [-1.45, 4.35, 10.76], [-2.9, 2.9, 10.76], [-2.85, 2.81, 12.71], [-1.45, 4.34, 12.77], [-1.56, 4.33, 14.84], [-2.88, 2.84, 14.83], [-2.9, 3.09, 16.85], [-1.35, 4.36, 16.83], [-1.45, 7.25, 6.81], [-5.79, 2.9, 6.56], [-2.9, 5.79, 8.61], [-1.45, 7.24, 8.72], [-1.45, 7.25, 10.76], [-2.9, 5.8, 10.76], [-2.96, 5.75, 12.77], [-1.48, 7.23, 12.86], [-1.42, 7.3, 15.13], [-2.9, 5.85, 14.84], [-2.95, 5.56, 16.83], [-1.44, 7.23, 17.23], [-4.35, 4.35, 6.81], [0.0, 2.9, 6.56], [-2.9, 8.69, 8.61], [-4.34, 4.35, 8.72], [-4.35, 4.35, 10.76], [0.0, 0.0, 10.76], [-5.83, 2.77, 12.73], [-4.34, 4.27, 12.82], [-4.27, 4.34, 14.93], [-5.76, 2.89, 14.87], [-6.04, 2.9, 16.89], [-4.48, 4.28, 16.93], [1.45, 4.35, 6.81], [0.0, 5.8, 6.56], [0.0, 2.9, 8.61], [1.45, 4.35, 8.72], [1.45, 4.35, 10.76], [0.0, 2.9, 10.76], [0.14, 2.9, 12.74], [1.41, 4.37, 12.82], [1.43, 4.42, 14.95], [0.01, 2.88, 14.77], [0.05, 2.88, 16.76], [1.49, 4.22, 16.94], [-1.45, 1.45, 6.81], [-2.89, 2.9, 6.56], [0.0, 5.79, 8.61], [-1.45, 1.45, 8.72], [-1.45, 1.45, 10.76], [0.0, 5.8, 10.76], [-0.01, 5.96, 12.75], [-1.38, 1.45, 12.81], [-1.45, 1.32, 14.92], [-0.06, 5.79, 14.83], [0.18, 5.75, 16.83], [-1.48, 1.56, 16.88], [-1.46, 7.29, 29.31], [-3.64, 6.56, 28.09], [-1.47, 7.29, 26.83], [-2.19, 2.22, 25.54], [-1.47, 7.29, 24.27], [-3.64, 6.56, 22.97], [-1.47, 7.29, 21.67], [-3.6, 6.51, 20.4], [-1.44, 7.27, 19.03], [-2.91, 4.39, 29.31], [-5.09, 3.66, 28.09], [-2.92, 4.39, 26.83], [-0.74, 5.12, 25.54], [-2.92, 4.39, 24.27], [-5.09, 3.66, 22.97], [-2.92, 4.39, 21.68], [-5.15, 3.62, 20.4], [-2.9, 4.39, 19.2], [1.43, 5.84, 29.31], [-0.74, 5.11, 28.09], [1.43, 5.84, 26.83], [-5.09, 3.67, 25.54], [1.43, 5.84, 24.27], [-0.74, 5.12, 22.98], [1.43, 5.84, 21.68], [-0.69, 5.16, 20.4], [1.41, 5.86, 19.21], [-0.01, 2.94, 29.31], [-2.19, 2.22, 28.09], [-0.02, 2.94, 26.83], [-3.64, 6.56, 25.54], [-0.02, 2.94, 24.27], [-2.2, 2.22, 22.98], [-0.02, 2.94, 21.68], [-2.24, 2.27, 20.4], [-0.04, 2.95, 19.24]], "largest_force_eV_per_A": 0.07}, "run_times": ["structure search with the learned potential PET-MAD and D3 (96 atoms): 277 s on 16 vCPUs (AMD EPYC).", "r²SCAN+rVV10 relaxation of a slab in our DFT code, 3 runs (36 to 96 atoms): 72 to 730 s each on 16 vCPUs (AMD EPYC).", "r²SCAN+rVV10 single point of a slab in our DFT code, 3 runs (36 to 96 atoms): 23 to 159 s each on 16 vCPUs (AMD EPYC)."]}